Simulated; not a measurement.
{"formula": "Cr3Al9Si", "space_group": "P6_3/mmc", "property": "orbital make-up of the electronic states", "method": {"name": "r²SCAN, with Löwdin's projections of the states", "program": "our DFT code", "known_error": "In our tests on 61 crystals, our DFT code and VASP agreed within 0.05 eV on a centre and 1 point on a share nine times in ten, but another choice of orbitals often changes a share by 10 to 60% of itself, and typically moves a centre by 0.1 eV, or by 0.3 for an early metal's d and 0.7 for a metal's p."}, "notes": ["Our DFT code projects the states on free atoms' orbitals, made orthogonal by Löwdin's method, and our own script averages over energy, so counts and shares are approximate.", "A shell's centre is the mean energy of the middle 80% of its filled states, over all its element's atoms, and its marks are the means around their 10% and 90% points. Its count includes its share of the bonds, so a formally empty shell has one too.", "Energies are from the Fermi level, and states are counted down to −17 eV. A shell may have gaps between its marks, so its centre is a mean and needn't be a level. Weight in a distant band can pull a mark far out, and the centre too.", "Densities of states are of both spins, and are converged to about 5%, except beside narrow peaks and in dips. Those at the Fermi level are averaged over about 0.1 eV, so beside a steep edge they take in its tail.", "The rest of the states lies in shells that aren't named, such as most elements' outer s, or in no orbital, as between the atoms. Most metals' empty p shells aren't projected on, so their neighbours' counts and shares take in part of that weight.", "The remaining notes are on the crystal's structure and ground state.", "r²SCAN puts the magnetic metals Cr, Fe and Co too low in energy beside many of their compounds, so one that has been made can seem unstable, most of all where that element is among its competing phases.", "r²SCAN can give a metal moments that are too large, or that the real one lacks, and can choose the wrong order."], "caution": "The crystal's structure or ground state is in some doubt; see the notes after the results.", "values": {"filled_shells": {"Cr 3d": {"electrons_per_atom": 5.5, "centre_eV": -1.98, "lower_mark_eV": -4.7, "upper_mark_eV": -0.5}, "Al 3p": {"electrons_per_atom": 2.1, "centre_eV": -4.17, "lower_mark_eV": -8.7, "upper_mark_eV": -1.1}, "Si 3p": {"electrons_per_atom": 2.8, "centre_eV": -4.69, "lower_mark_eV": -8.0, "upper_mark_eV": -1.6}}, "states_at_the_fermi_level_per_eV_per_atom": 0.34, "mean_states_per_eV_per_atom_in_ranges_from_the_fermi_level": {"−1.5 to 0 eV": 0.57, "−0.3 to 0 eV": 0.4, "0 to 0.3 eV": 0.39, "0 to 1.5 eV": 0.51}, "shares_at_the_fermi_level_percent": {"Cr 3d": 62, "Al 3p": 25, "Si 3p": 3, "the rest": 10}, "states_at_the_fermi_level_per_eV_per_atom_of_its_element": {"Cr 3d": 0.91, "Al 3p": 0.12, "Si 3p": 0.11}}, "structure": {"cell": {"a": 7.517, "c": 7.788}, "sites": [["Cr", "6h", 0.1165, 0.233, 0.25], ["Al", "6h", 0.4569, 0.9138, 0.25], ["Al", "12k", 0.2017, 0.4034, 0.5628], ["Si", "2a", 0, 0, 0]], "relaxed_in": "r²SCAN", "starting_structure": "a calculated one from the Materials Project"}, "ground_state": {"method": "r²SCAN", "program": "our DFT code", "energy_above_hull_meV_per_atom": 45, "magnetic_order": "ferrimagnetic", "kind_of_order_is_decided_in_this_method": false}, "notes_on_the_results": {"notes": ["Within 1.5 eV of the Fermi level the density of states, per eV and atom and averaged over about 0.1 eV, is highest (0.74) at −1.35 eV. Within 1.5 eV of the Fermi level it is lowest (0.34) at the Fermi level.", "The remaining notes are on the crystal's structure and ground state.", "The magnetic order is undecided, since the lowest states are too close to rank with confidence.", "In its magnetic order, a distortion strains the crystal by up to 0.4% and shifts atoms by up to 0.02 Å, which is averaged out in the structure that is given."]}, "run_times": {"this_property": ["Our DFT code, r²SCAN single point with density of states (26 atoms, 180 k-points, 900-point k-mesh for the density of states, spin-polarised): 2.2 min on 16 vCPUs (AMD EPYC)."]}}